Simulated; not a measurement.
{"formula": "SrHgGeSe4", "space_group": "Ama2", "property": "band gap under pressure", "method": {"name": "r²SCAN+rVV10, from cells of slightly less and more volume with the shape and atoms relaxed, at 0 K", "program": "dft", "known_error": "In our tests of r²SCAN on nine mostly stiff crystals without moments, the gap's dE/d ln V was on average 1.0 eV from the measured one and its dE/dP 7 meV per GPa, though a soft crystal's error per GPa can be many times that."}, "notes": ["The slopes leave out spin–orbit coupling, which can change them.", "The remaining notes are on the crystal's structure and ground state.", "The gap in r²SCAN+rVV10 is typically 20 to 30% too narrow, by our tests."], "values": {"gap_slope_with_pressure_meV_per_GPa": -62.5, "gap_slope_with_log_volume_eV": 2.21, "least_direct_gap_slope_with_log_volume_eV": 2.21, "hydrostatic_bulk_modulus_GPa": 35.4}, "structure": {"cell": {"a": 10.827, "b": 10.739, "c": 6.687}, "sites": [["Sr", "4a", 0, 0, 0], ["Hg", "4b", 0.25, 0.1675, 0.4406], ["Ge", "4b", 0.25, 0.2821, 0.9834], ["Se", "4b", 0.25, 0.0896, 0.8022], ["Se", "4b", 0.25, 0.4357, 0.7379], ["Se", "8c", 0.0755, 0.2709, 0.1973]], "relaxed_in": "r²SCAN+rVV10", "starting_structure": "a measured one from the Crystallography Open Database"}, "ground_state": {"method": "r²SCAN+rVV10", "program": "dft", "energy_above_hull_meV_per_atom": 0, "band_gap_eV": 1.44, "band_gap_with_spin_orbit_eV": 1.4, "magnetic_order": "none"}, "notes_on_the_results": {"notes": ["With 2% less and more volume (steps of 0.02 in ln V), and the shape and atoms relaxed, the pressure changes by +0.74 and −0.68 GPa, which is a bulk modulus of 35.4 GPa. Each 1% of volume changes a by 0.41%, b by 0.41% and c by 0.18%.", "The r²SCAN+rVV10 gap changes by −45 meV when squeezed and by +43 meV when stretched, so dE/d ln V is 2.21 eV and dE/dP is −62.5 meV per GPa.", "The gap stays direct, so the least direct gap has nearly the same slope."]}, "run_times": {"this_property": ["r²SCAN+rVV10 relaxation in a fixed cell, 6 runs (14 atoms, 108 k-points): from 14 s (1 step) to 34 s (5 steps) on 16 vCPUs (AMD EPYC), summing to 2.8 min.", "r²SCAN+rVV10 single point with band energies, 3 runs (14 atoms, 32 k-points, bands at 23 k-points): 11 to 13 s each on 16 vCPUs, summing to 35 s.", "Together these used 54 vCPU-minutes."]}}